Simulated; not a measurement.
{"formula": "Bi4GeSe7", "space_group": "P-3m1", "property": "phonon spectrum", "method": {"name": "harmonic phonons by finite displacements in r²SCAN+rVV10", "program": "Our DFT code for the forces and phonopy 4.13 for the interpolation, with our own scripts for the force constants and sums", "known_error": "In our tests of r²SCAN, 11 of 136 crystals with a measured structure had an imaginary mode, and in 7 crystals whose lowest mode was at 20i to 73i cm⁻¹, VASP's lay within 9 cm⁻¹ of it."}, "notes": ["The force constants are from frozen waves at 4 distinct wavevectors, on a superlattice that is at least 8 Å across. One 10.5 Å across wasn't run, since it might have passed our limits on one calculation's memory, time or number of runs.", "The LO–TO splitting is from Born charges and ε∞ found by perturbation theory in our DFT code with r²SCAN.", "The zone's boundary is listed only where a wave doubles the cell.", "The dispersion's lines are in the reciprocal axes of the conventional cell, and run from Γ up to the wave that doubles the primitive cell. A point with * is interpolated, which is least sure for the lowest branches, and can make a real mode imaginary. At ζ = 0 the longitudinal modes have their shift for that direction. On a superlattice under 10 Å across, a low mode with * can be off by half or more, as one was in our test of HfVGe.", "A negative frequency is an imaginary one.", "The vibrations are calculated without spin–orbit coupling, which can shift them with such heavy atoms.", "The remaining notes are on the crystal's structure and ground state.", "The ground state's two gaps alone don't show whether spin–orbit coupling has inverted the bands.", "Without spin–orbit coupling, the gap in r²SCAN+rVV10 of a compound of Pb, Bi or Po can be far wider than the real one, as it is in PbTe and Bi₂Te₃.", "With spin–orbit coupling a gap in r²SCAN+rVV10 is usually too narrow, unless the bands are inverted, so it needn't be nearer the real one than the gap without."], "caution": "Some of these results are doubtful; see the notes after them.", "structure": {"cell": {"a": 4.114, "c": 22.826}, "sites": [["Bi", "2d", "1/3", "2/3", 0.1542], ["Bi", "2d", "1/3", "2/3", 0.4147], ["Ge", "1a", 0, 0, 0], ["Se", "1b", 0, 0, 0.5], ["Se", "2c", 0, 0, 0.2228], ["Se", "2d", "1/3", "2/3", 0.654], ["Se", "2d", "1/3", "2/3", 0.9321]], "relaxed_in": "r²SCAN+rVV10", "starting_structure": "a calculated one from the Alexandria database"}, "values": {"has_imaginary_modes": true, "most_imaginary_frequency_cm-1": -23, "most_imaginary_at": "L", "highest_frequency_cm-1": 186, "optical_frequencies_at_gamma_cm-1": [-19, -19, 20, 20, 24, 30, 30, 40, 40, 50, 64, 64, 71, 86, 86, 109, 114, 114, 134, 134, 136, 136, 139, 139, 139, 139, 152, 156, 166, 183, 184, 185, 186], "frequencies_at_zone_boundary_cm-1": {"M": [-23, -19, 39, 47, 47, 48, 51, 54, 54, 57, 73, 75, 80, 83, 89, 91, 91, 99, 102, 107, 117, 123, 127, 128, 129, 133, 135, 136, 140, 143, 149, 149, 160, 162, 168, 169], "L": [-23, -19, 39, 47, 47, 48, 51, 54, 54, 57, 73, 75, 80, 83, 89, 90, 91, 99, 103, 107, 117, 122, 127, 128, 130, 134, 134, 137, 138, 144, 148, 150, 160, 163, 167, 170], "A": [-17, -17, 11, 11, 15, 15, 16, 17, 30, 30, 40, 40, 51, 64, 64, 71, 85, 85, 112, 114, 114, 133, 133, 136, 136, 138, 138, 139, 139, 156, 161, 179, 183, 184, 185, 186]}, "dispersion_cm-1": {"(ζ, 0, 0)": {"ζ = 0": [-19, 0, 0, 0, 15, 20, 24, 30, 30, 40, 40, 50, 57, 64, 71, 75, 86, 109, 113, 113, 130, 134, 134, 136, 139, 139, 139, 139, 152, 156, 166, 169, 183, 184, 185, 186], "ζ = 1/4*": [35, 39, 39, 43, 44, 45, 45, 46, 52, 63, 67, 69, 79, 81, 89, 105, 105, 108, 111, 121, 123, 124, 125, 128, 130, 132, 136, 144, 148, 152, 156, 162, 166, 170, 172, 176], "ζ = 1/2": [-23, -19, 39, 47, 47, 48, 51, 54, 54, 57, 73, 75, 80, 83, 89, 91, 91, 99, 102, 107, 117, 123, 127, 128, 129, 133, 135, 136, 140, 143, 149, 149, 160, 162, 168, 169]}, "(ζ, ζ, 0)": {"ζ = 0": [-19, 0, 0, 0, 15, 20, 24, 30, 30, 40, 40, 50, 57, 64, 71, 75, 86, 109, 113, 113, 130, 134, 134, 136, 139, 139, 139, 139, 152, 156, 166, 169, 183, 184, 185, 186], "ζ = 1/3*": [44, 44, 45, 45, 50, 58, 58, 61, 61, 72, 72, 80, 92, 92, 95, 107, 109, 109, 112, 117, 117, 118, 121, 121, 126, 126, 129, 129, 129, 133, 134, 134, 152, 153, 153, 153], "ζ = 1/2": [-23, -19, 39, 47, 47, 48, 51, 54, 54, 57, 73, 75, 80, 83, 89, 91, 91, 99, 102, 107, 117, 123, 127, 128, 129, 133, 135, 136, 140, 143, 149, 149, 160, 162, 168, 169]}, "(0, 0, ζ)": {"ζ = 0": [-19, -19, 0, 0, 0, 20, 20, 24, 30, 30, 40, 40, 50, 64, 64, 71, 86, 86, 112, 113, 113, 134, 134, 136, 136, 139, 139, 139, 139, 156, 161, 179, 184, 184, 185, 186], "ζ = 1/4*": [-18, -18, 6, 6, 8, 18, 18, 22, 30, 30, 40, 40, 51, 64, 64, 71, 86, 86, 112, 114, 114, 134, 134, 136, 136, 139, 139, 139, 139, 156, 161, 179, 183, 184, 185, 186], "ζ = 1/2": [-17, -17, 11, 11, 15, 15, 16, 17, 30, 30, 40, 40, 51, 64, 64, 71, 85, 85, 112, 114, 114, 133, 133, 136, 136, 138, 138, 139, 139, 156, 161, 179, 183, 184, 185, 186]}}, "density_of_states": {"bin_width_cm-1": 10, "percent_of_modes": [0, 1, 2, 3, 12, 8, 3, 5, 5, 4, 7, 7, 11, 10, 6, 5, 6, 3, 1], "percent_imaginary": 0.4}, "mean_frequency_cm-1": null, "zero_point_energy_meV_per_atom": null, "vibrational_entropy_J_per_K_mol_atoms": null, "isochoric_heat_capacity_J_per_K_mol_atoms": null}, "ground_state": {"method": "r²SCAN+rVV10", "program": "our DFT code", "energy_above_hull_meV_per_atom": 16, "magnetic_order": "none"}, "notes_on_the_results": {"notes": ["There are imaginary modes at 4 of the 4 wavevectors that were calculated. The lowest calculated mode is 23i cm⁻¹ at L. It has 62% of its kinetic energy on Ge, 24% on Se and 14% on Bi. Ge moves furthest. So the crystal would probably distort at 0 K, unless zero-point motion prevents it. Heat can make such a structure stable, which harmonic phonons can't show.", "The optical frequencies at Γ are without the shift of the longitudinal modes, which takes none above the highest.", "The sums over the modes don't count as values, since they need every mode to be real. With every imaginary mode, which is 0.4% of all, taken as a real one of the same size, the sums over the zone give a mean frequency of 102 cm⁻¹, a zero-point energy of 18.9 meV per atom, and at 298 K an entropy of 46.0 and a heat capacity of 24.4 J/(K·mol of atoms)."]}, "run_times": {"this_property": ["Our DFT code, r²SCAN+rVV10 single point (12 atoms, 200 k-points): 24 s on 4 vCPUs (AMD EPYC).", "Our DFT code, r²SCAN+rVV10 single point, 46 runs: from 29 s (12 atoms, 200 k-points) to 1.9 min (24 atoms, 100 k-points) on 16 vCPUs (AMD EPYC), summing to 53 min.", "Our DFT code, r²SCAN DFPT permittivity and Born charges with their ground state (12 atoms, 144 k-points, further k-points of its own for the field's response): 86 s on 16 vCPUs (AMD EPYC).", "phonopy, phonon spectrum and thermal properties from given force constants (12 atoms): 3 s on 4 vCPUs (AMD EPYC).", "phonopy, phonon density of states from given force constants (12 atoms): 2 s on 4 vCPUs (AMD EPYC).", "phonopy, phonon dispersion from given force constants (12 atoms): 2 s on 4 vCPUs (AMD EPYC).", "Together these used 15 vCPU-hours."]}}